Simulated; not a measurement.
{"formula": "Ni2MnIn", "space_group": "Fm-3m", "property": "relaxed structure and ground state", "method": {"name": "LAK", "program": "VASP 6.6.1", "in_general": "The crystal is relaxed with density functional theory in VASP, a plane-wave PAW code, using LAK, a meta-GGA functional, with spin. DFT starts from a learned potential's guess (PET-MAD or PET-OMat) where that lies near the starting structure, and from the starting structure too where the guess goes far. A few collinear magnetic orders are tried wherever a moment survives, and the relaxation keeps the starting symmetry unless such an order lowers it. All this is at 0 K, for perfectly ordered crystals, without zero-point energy, spin–orbit coupling, a Hubbard U or long-range dispersion forces. VASP gives the energies, forces and stresses, and our own optimiser moves the atoms and the cell, with the stress corrected for the finite cutoff."}, "structure": {"cell": {"a": 6.16}, "sites": [["Ni", "8c", 0.25, 0.25, 0.25], ["Mn", "4a", 0, 0, 0], ["In", "4b", 0.5, 0.5, 0.5]], "relaxed_in": "LAK", "starting_structure": "a measured one from the Crystallography Open Database", "before_relaxation": {"space_group": "Fm-3m", "cell": {"a": 6.075}, "sites": [["Ni", "8c", 0.25, 0.25, 0.25], ["Mn", "4a", 0, 0, 0], ["In", "4b", 0.5, 0.5, 0.5]]}}, "values": {"volume_Å3_per_atom": 14.61, "density_g_per_cm3": 8.16, "formation_energy_eV_per_atom": -0.186, "band_gap_eV": 0.0, "magnetic_order": "ferromagnetic", "net_spin_moment_μB_per_formula_unit": 5.53, "largest_atomic_spin_moment_μB": 4.0}, "measured": ["Measured at an unlisted temperature: a = 6.075 Å (Buschow et al., Journal of Magnetism and Magnetic Materials 38, 1, 1983; COD 1537968). The relaxed volume is 4.3% larger."], "notes_on_the_results": {"notes": ["Relaxed Ni₂MnIn: space group Fm-3m, 4 atoms in the primitive cell, 14.61 Å³ per atom, 8.16 g/cm³", "Neighbours: Ni has 4 In at 2.67 Å, 4 Mn at 2.67 Å and 6 Ni at 3.08 Å. Mn has 8 Ni at 2.67 Å and 6 In at 3.08 Å. In has 8 Ni at 2.67 Å and 6 Mn at 3.08 Å.", "Formation energy: −0.186 eV per atom, from ferromagnetic fcc Ni (space group Fm-3m), antiferromagnetic δ-Mn (space group Im-3m, not its usual form) and tetragonal In (space group I4/mmm).", "Magnetism: ferromagnetic, with a net moment of 5.53 μB per formula unit (μ₀M = 1.102 T). The moments within atomic spheres, whose radii are about 0.4 of each atom's shortest bond and so grow with it, are Ni 0.86, Mn 4.00 μB.", "This is the lowest state found from six collinear starts. On the structure relaxed from parallel spins, rougher runs with fewer k-points give the states these energies in meV per Ni or Mn atom, by the share of Mn–Mn pairs that are opposed: parallel, 0; 1/4 at 4.36 Å and half at 6.17 Å, +32; half at 4.36 Å and all at 6.17 Å, +74; 2/3 at 4.36 Å and 1/3 at 6.17 Å, +97. With each relaxed and with the full k-points, the best other state of short period lies 73 meV per Ni or Mn atom higher. An order that turns over less often, as with two layers up and two down, or unevenly, as with one spin in four, lies closer to parallel spins, at +32 meV per Ni or Mn atom with the full k-points, but isn't counted as the best other state. The list leaves out further states, from +109 up.", "Band gap (LAK): none, so it is a metal. The density of states at the Fermi level, averaged over about 0.1 eV, is 0.74 per eV per atom. Its spin polarisation is 61%, in favour of the minority spin."]}, "run_times": {"this_calculation": ["VASP, LAK single point, 6 runs (spin-polarised, light settings): from 66 s (4 atoms, 5×5×5 k-mesh) to 8.1 min (8 atoms, 256 k-points) on 4 vCPUs, summing to 22 min.", "VASP, LAK single point, 4 runs (spin-polarised): from 8.5 min (8 atoms, 500 k-points) to 27 min (16 atoms, 256 k-points) on 16 vCPUs, summing to 62 min.", "The learned potential PET-OMat, finite-difference Hessian to precondition DFT's relaxation, 4 runs: from 7 s (8 atoms) to 10 s (4 atoms) on 4 vCPUs, summing to 33 s.", "VASP, LAK relaxation (4 atoms, 7×7×7 k-mesh, spin-polarised, 4 steps): 9.9 min on 4 vCPUs (AMD EPYC).", "VASP, LAK relaxation, 3 runs (spin-polarised): from 6.1 min (4 atoms, 12×12×12 k-mesh, 3 steps) to 51 min (16 atoms, 100 k-points, 6 steps) on 16 vCPUs, summing to 71 min.", "VASP, LAK single point with band energies (4 atoms, 12×12×12 k-mesh, bands at 72 k-points, spin-polarised): 4.5 min on 16 vCPUs (AMD EPYC).", "Together these used 39 vCPU-hours."]}}